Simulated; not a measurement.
{"formula": "Na3La9O3(BO3)8", "space_group": "P-62m", "property": "surface energy and band edges", "of": {"face": "(1 1 -2 1)", "terminations": ["O (out of O3B2), with LaO2 (out of La2O2) at 0.29 Å, 4 O (out of 6 O) at 0.71 Å and La2B at 0.91 Å beneath it as cut", "2 O (out of 6 O), with 2 O at 0.14 Å, La2O at 0.25 Å, La (out of La2O2) at 0.41 Å, O2B2 (out of O3B2) at 0.71 Å and B at 1.51 Å beneath it as cut"]}, "method": {"name": "r²SCAN on a slab", "program": "dft"}, "notes": ["The cut isn't flat, but goes round some atoms.", "The cut breaks 18.6 La–O (2.41 to 2.76 Å) and 4.6 Na–O (2.43 to 2.65 Å) bonds per nm², for the two new faces together.", "The slab's two sides differ, so its energy and stress are their means, and any pair of numbers is in the order of the terminations.", "The slab is bare and stoichiometric. A learned potential (PET-OMat) chose its cut.", "The remaining notes are on the crystal's structure and ground state.", "The gap in r²SCAN is typically 20 to 30% too narrow, by our tests."], "caution": "Some of these results are doubtful; see the notes after them.", "values": {"mean_surface_energy_J_per_m2": null, "ionisation_energy_eV": null, "electron_affinity_eV": null}, "structure": {"cell": {"a": 8.901, "c": 8.697}, "sites": [["Na", "3f", 0.3342, 0, 0], ["La", "3g", 0.2832, 0, 0.5], ["La", "6i", 0.652, 0, 0.2331], ["B", "2c", "1/3", "2/3", 0], ["B", "2e", 0, 0, 0.2081], ["B", "4h", "1/3", "2/3", 0.3227], ["O", "3g", 0.7427, 0, 0.5], ["O", "6i", 0.1552, 0, 0.2106], ["O", "6j", 0.1833, 0.6781, 0], ["O", "12l", 0.1794, 0.5134, 0.3169]], "relaxed_in": "r²SCAN", "starting_structure": "a measured one from the Crystallography Open Database", "slab": {"atoms": 235, "thickness_A": 19.8, "surface_cell": {"a": 12.44, "b": 12.44, "gamma": 76.5}}}, "ground_state": {"method": "r²SCAN", "program": "dft", "energy_above_hull_meV_per_atom": 0, "magnetic_order": "none"}, "notes_on_the_results": {"notes": ["As cut, the slab has an electric field inside, from a polar cut or from charge that passes between its sides, and it wasn't relaxed. Another termination of this face needn't have one. Such a field tilts a slab's levels, and makes its energy depend on its thickness. So its figures are unreliable, and none is given as a value."], "on_the_method": {"known_error": "None applies, since it gives no value."}}, "run_times": {"this_property": ["The learned potential PET-OMat, first guess at the structure, which DFT may not use (47 atoms): 15 s on 4 vCPUs (AMD EPYC).", "The learned potential PET-OMat, screening and relaxations of candidate slabs, 7 runs: from 9 s (at most 128 atoms) to 12 min (at most 200 atoms, 8 faces) on 16 vCPUs, summing to 29 min.", "r²SCAN relaxation in a fixed cell, 4 runs (cell with vacuum): from 85 s (94 atoms, 4 k-points, 8 steps) to 4.0 min (235 atoms, 2 k-points, 8 steps) on 16 vCPUs (Intel Xeon), summing to 10 min.", "r²SCAN single point, 16 runs: from 31 s (47 atoms, 42 k-points) to 20 min (235 atoms, 25 k-points, cell with vacuum) on 16 vCPUs (Intel Xeon), summing to 79 min.", "r²SCAN single point, 4 runs (47 atoms): from 41 s (3×3×3 k-mesh) to 83 s (30 k-points) on 4 vCPUs (Intel Xeon), summing to 4.3 min.", "r²SCAN single point with band energies, 2 runs (cell with vacuum): 5.3 min (141 atoms, 9 k-points, bands at 20 k-points) and 18 min (235 atoms, 6 k-points, bands at 14 k-points) on 16 vCPUs (Intel Xeon).", "r²SCAN single point with band energies (47 atoms, 3×3×3 k-mesh, bands at 1 k-point): 43 s on 4 vCPUs (Intel Xeon).", "HSE06 single point, 3 runs: from 67 s (47 atoms, 3×3×3 k-mesh) to 12 min (141 atoms, 2 k-points, cell with vacuum) on 16 vCPUs (Intel Xeon), summing to 17 min.", "Together these used 42 vCPU-hours.", "These runs were for 5 cuts of its faces together."]}}